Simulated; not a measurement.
{"formula": "Ag2Ga2TeS3", "space_group": "C2", "property": "point defect", "of": {"defect": "Co on Ga's site"}, "method": {"name": "DD-RSH-CAM supercell at one k-point, with the atoms held where r²SCAN left them after a search in PBEsol, and corrected for its size", "program": "VASP 6.6.1, with our DFT code for the band gap and the permittivities, and pydefect 0.10.1 for the correction", "known_error": "Only four levels of V to Ni in semiconductors were checked, which were 0.5 eV from measured ones on average and up to 1.2."}, "notes": ["Charges from +4 to −4 were calculated, in a supercell of 48 atoms whose images lie 10.7 Å apart. There, at one mean-value k-point, away from Γ, VASP relaxed 46 defect structures with PBEsol, and then, with r²SCAN, the best at each charge that the defect held. A relaxation stops, often at its first step in the second functional, once it is predicted to gain under 4 meV more in the first or 8 meV in the second, and that gain is counted. One that runs out of steps may have up to 50 meV left. The size correction (after Kumagai and Oba) uses a static permittivity of 9.7 to 10.4 by axis.", "An electron that might trap itself beside it wasn't sought.", "The remaining notes are on the crystal's structure and ground state.", "r²SCAN puts Cu's and Ag's filled d levels too high, so such a compound's gap is typically 0.6 to 1.1 eV too narrow, and can close."], "caution": "Some of these results are doubtful; see the notes after them.", "values": {"stable_charges": null, "transition_levels": null}, "structure": {"cell": {"a": 12.124, "b": 5.797, "c": 6.044, "beta": 117.53}, "sites": [["Ag", "4c", 0.143, 0, 0.8735], ["Ga", "4c", 0.1292, 0.4557, 0.3928], ["Te", "2a", 0, 0.703, 0], ["S", "2b", 0, 0.2462, 0.5], ["S", "4c", 0.2492, 0.7123, 0.7033]], "relaxed_in": "r²SCAN", "starting_structure": "a calculated one, made by putting other elements into a structure from the Materials Project or the Crystallography Open Database and relaxing it with the learned potential PET-OMat"}, "ground_state": {"method": "r²SCAN", "program": "our DFT code", "energy_above_hull_meV_per_atom": 25, "magnetic_order": "none"}, "notes_on_the_results": {"notes": ["VASP then ran DD-RSH-CAM on five of the defect's structures and on the perfect cell, with the atoms held. Those are the states that were stable in r²SCAN or might become so, with any other spin that lay lowest in PBEsol but that neither of the two could hold, and the hybrid hasn't tested any other charge. The valence-band top is the perfect cell's highest level, moved by r²SCAN's step from its k-point to the true top, and the gap of 2.3 eV is DD-RSH-CAM's by our DFT code. These values leave out spin–orbit coupling, which narrows the ground state's gap by 0.02 eV. DD-RSH-CAM's share of exact exchange falls from 100% at short range to 14% at long range, which is the inverse of the crystal's electronic permittivity, and is half way between at 0.4 Å.", "Its levels in DD-RSH-CAM aren't settled, since at a charge of +1 a carrier has a wide orbital, which in so small a cell gains up to 0.2 eV too much by exchange with itself.", "Counting from the valence-band top, the study from r²SCAN's energies, in HSE06's gap of 1.9 eV, has (0/−1) at 0.77 eV. That puts (0/−1) 1.14 eV below HSE06's conduction-band bottom.", "These further numbers aren't settled. By DD-RSH-CAM's own states, at +2, +1, 0, −1 and −2, (+1/0) lies 0.03 eV above the valence-band top, and (0/−1) lies 0.30 eV above the valence-band top. The energy of so spread a hole depends on the cell. At its one k-point, the perfect crystal's highest filled level lies 0.16 eV below the valence-band top, and the hole gains up to 0.25 eV by exchange with itself."]}, "run_times": {"this_property": ["Our DFT code, r²SCAN DFPT permittivity and Born charges with their ground state (8 atoms, 120 k-points, 8×8×8 k-mesh for the density and further k-points of its own for the field's response): 1.8 min on 16 vCPUs (AMD EPYC).", "Our DFT code, RPA@r²SCAN dielectric matrix at one q-point with its ground state (8 atoms, 4 k-points, 786 empty bands, 150 eV screening cutoff): 9 s on 16 vCPUs (AMD EPYC).", "Our DFT code, DD-RSH-CAM single point (8 atoms, 75 k-points): 92 s on 16 vCPUs (AMD EPYC).", "Our DFT code, DD-RSH-CAM's screened stand-in single point with band energies (8 atoms, 75 k-points, bands at 3 k-points): 2.9 min on 16 vCPUs (Intel Xeon).", "Our DFT code, r²SCAN single point (8 atoms, 60 k-points): 7 s on 4 vCPUs (Intel Xeon).", "Our DFT code, HSE06 single point with band energies (8 atoms, 75 k-points, bands at 3 k-points): 1.9 min on 16 vCPUs (Intel Xeon).", "Our DFT code, r²SCAN single point with band energies (8 atoms, 5×5×5 k-mesh, bands at 4 k-points): 16 s on 4 vCPUs (Intel Xeon).", "Our DFT code, r²SCAN DFPT Γ-point phonons, permittivity and Born charges with their ground state (8 atoms, 120 k-points, 8×8×8 k-mesh for the density and further k-points of its own for the field's response): 99 s on 16 vCPUs (AMD EPYC).", "pydefect, finite-size charge corrections, 59 runs: 2 to 5 s each on 4 vCPUs, summing to 2.9 min.", "Its runs, timed or not, include those on the perfect crystal, and the semilocal search for the defect's structures."]}}